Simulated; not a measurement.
{"formula": "C4H12N2O13Sr2", "space_group": "P-1", "property": "spin–orbit splittings at the band edges", "method": {"name": "r²SCAN with spin–orbit coupling", "program": "dft", "known_error": "In our tests on 11 semiconductors with no atom heavier than tellurium, r²SCAN's split-off energies were typically 5% under the measured ones (in Carrier and Wei, arXiv:cond-mat/0403409), while its gaps are usually too narrow, and its spin splittings have had only one test against measurement (Sakano et al., arXiv:1205.3005)."}, "notes": ["The bands, and so the gap, were made self-consistent with spin–orbit coupling, with no atom moved.", "The crystal has an inversion, which with time reversal keeps every level twofold, so no band's spins are split.", "Coordinates of k are in the reciprocal axes of the conventional cell.", "The remaining notes are on the crystal's structure and ground state.", "The gap in r²SCAN+rVV10 is typically 20 to 30% too narrow, by our tests."], "caution": "The crystal's structure or ground state is in some doubt; see the notes after the results.", "structure": {"cell": {"a": 7.407, "b": 7.914, "c": 12.405, "alpha": 107.38, "beta": 93.18, "gamma": 88.19}, "sites": [["Sr", "2i", 0.0181, 0.0631, 0.1749], ["Sr", "2i", 0.4544, 0.8554, 0.3282], ["C", "2i", 0.0709, 0.2665, 0.5251], ["C", "2i", 0.1752, 0.1036, 0.4622], ["C", "2i", 0.3271, 0.8742, 0.039], ["C", "2i", 0.4774, 0.7651, 0.9736], ["O", "2i", 0.0644, 0.3574, 0.1231], ["O", "2i", 0.0547, 0.2752, 0.8909], ["O", "2i", 0.1334, 0.0258, 0.3591], ["O", "2i", 0.1987, 0.9322, 0.9876], ["O", "2i", 0.2093, 0.3676, 0.2804], ["O", "2i", 0.2256, 0.5873, 0.2093], ["O", "2i", 0.2313, 0.709, 0.7086], ["O", "2i", 0.2874, 0.9889, 0.7496], ["O", "2i", 0.3056, 0.0488, 0.5135], ["O", "2i", 0.3303, 0.903, 0.145], ["O", "2i", 0.3289, 0.3855, 0.7806], ["O", "2i", 0.4468, 0.6145, 0.4232], ["O", "2i", 0.4732, 0.7975, 0.6496], ["N", "2i", 0.1682, 0.4388, 0.2051], ["N", "2i", 0.3315, 0.8301, 0.7021], ["H", "2i", 0.0559, 0.67, 0.1314], ["H", "2i", 0.0409, 0.7029, 0.527], ["H", "2i", 0.0208, 0.2461, 0.6013], ["H", "2i", 0.1633, 0.3781, 0.5521], ["H", "2i", 0.0676, 0.3229, 0.9729], ["H", "2i", 0.2274, 0.3591, 0.8195], ["H", "2i", 0.2949, 0.4867, 0.7549], ["H", "2i", 0.37, 0.5134, 0.389], ["H", "2i", 0.442, 0.6438, 0.5048], ["H", "2i", 0.4398, 0.6256, 0.9485], ["H", "2i", 0.4975, 0.8003, 0.8966], ["H", "2i", 0.3982, 0.2186, 0.9736]], "relaxed_in": "r²SCAN+rVV10", "starting_structure": "a measured one from the Crystallography Open Database"}, "values": {"r²SCAN_gap_without_the_coupling_eV": 3.56, "r²SCAN_gap_with_the_coupling_eV": 3.56, "valence_top_at": "zone-boundary point k = (0.5, 0, −0.5)", "conduction_bottom_at": "zone-boundary point k = (0.5, 0, −0.5)", "valence_spin_splitting_meV": 0, "valence_spin_splitting_coefficient_α_eV_Å": 0, "conduction_spin_splitting_meV": 0, "conduction_spin_splitting_coefficient_α_eV_Å": 0}, "ground_state": {"method": "r²SCAN+rVV10", "program": "dft", "energy_above_hull_meV_per_atom": 336, "magnetic_order": "none"}, "notes_on_the_results": {"notes": ["Without the coupling, neither edge is a threefold level that lies clear of the other bands, so no split-off energy is given.", "The remaining notes are on the crystal's structure and ground state.", "Its volume ends 7% smaller than in the measured structure from which it began."]}, "run_times": {"this_property": ["r²SCAN single point, 2 runs (66 atoms): 16 s (18 k-points) and 32 s (72 k-points) on 16 vCPUs (AMD EPYC).", "r²SCAN single point with band energies, 2 runs (66 atoms, 18 k-points): 27 s (bands at 38 k-points) and 54 s (bands at 96 k-points) on 16 vCPUs (AMD EPYC).", "r²SCAN+SOC single point with band energies (66 atoms, 18 k-points, with a search for the band edges over many further k-points): 53 s on 16 vCPUs (AMD EPYC).", "Together these used 49 vCPU-minutes."]}}